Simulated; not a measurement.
{"property": "migration barrier of a dopant or an impurity", "host": "HfZrO4", "host_structure": "ordered ferroelectric", "guest": "Al", "defect": "interstitial Al", "charge": 3, "unpaired_electrons": 0, "choice_of_charge": "A rough first look in r²SCAN tried the charges +3 and +1. This one was taken as the lowest of those over part of the gap. It needn't be the stable one at a given Fermi level.", "definition": "The highest point of the lowest path that was found on which the guest can travel without end in at least one direction, counted from the defect's lowest form (a form is a relaxed local minimum), at a fixed charge and spin. As for diffusion in equilibrium, the path needn't pass through that form, though a guest that starts there has to get out of it first. The guest may take a host atom's site while that atom stays beside it (within 3.3 Å for the lowest form, unless the path has a lower one, and about 4.7 Å on the way, or 0.3 Å more in the larger cell). It leaves out the energy to form the defect, and any trapping at others.", "method": "Plane-wave PAW DFT in our DFT code, on the host's r²SCAN lattice, with the supercell fixed and all atoms free. Forms were relaxed from many starts and joined by climbing-image elastic bands, in r²SCAN at 420 eV, in 96 sites with one mean-value k-point. The search then went on from its low forms and hops in 240 sites with the Γ point. In all it took 133 relaxations and 88 bands in r²SCAN. r²SCAN's barrier is from single points on the deciding structures, at 520 eV with one mean-value k-point. HSE06's adds to each of those the change from r²SCAN to HSE06 in the 96-site cell, where both relaxed the forms and the bands. HSE06 had no search of its own. The barrier has no spin polarisation. Single points at 420 eV, with the searches' k-points, then tested the lowest form and the highest saddle against r²SCAN's triplet and, if that lay under 2.5 eV above, against a start with opposite spins. Warnings about magnetism can come from those. A charged cell has a uniform background, and no correction, which would nearly cancel in a barrier. There is no zero-point, thermal, spin–orbit or added dispersion term.", "known_errors": "Against measured barriers of interstitials, r²SCAN missed 13 in covalent semiconductors, mostly silicon, by 0.11 eV on average (at worst 0.75 too low); 5 of H, Li and He in TiO₂, SnO₂ and In₂O₃ by 0.42 eV on average (at worst 1.15 too low); and 10 loosely measured ones, most in nitrides, by 0.43 eV on average (at worst 1.15 too low). HSE06 did about as well. None was of a halogen or in HfO₂, ZrO₂ or Al₂O₃, and a measured barrier can include trapping or be along a harder direction. The search can miss a lower form or path. A second one, with other random starts and twice the effort, moved 3 of 97 barriers by over 0.1 eV. VASP, on the same structures, came within 0.02 eV of 18 r²SCAN barriers of closed-shell defects in hosts with a gap, on average, and 0.11 at worst.", "migration_barrier_eV": {"r2SCAN": 2.22, "HSE06": 2.36}, "r2SCAN_barrier_is_for_travel": "along [1 0 0]", "directions": {"about": "These are r²SCAN's as relaxed, and those by extent count from form A. Directions and planes are in the conventional cell, and stand for their equivalents, which together may span more dimensions than one path does. All but the lowest had a lighter search, and so are upper bounds.", "r2SCAN_barriers_by_extent_of_travel_eV": {"along [1 0 0]": 2.21, "within the (0 1 0) plane": 2.87, "in all three dimensions": 3.85}}, "path": {"about": "Structures and energies here are r²SCAN's as relaxed, before the final single points, and energies count from form A. A letter stands for all of a form's copies by symmetry, and a hop may be taken either way. Up to five of the lowest forms are listed, with those on the path. Other atoms than those named may lie well off their sites.", "forms": {"A": {"r2SCAN_energy_eV": 0.0, "is": "Al between the sites. Nearest to the guest are 6 O at 1.80 to 1.96 Å."}, "B": {"r2SCAN_energy_eV": 0.16, "is": "Al between the sites. Nearest to the guest are 6 O at 1.79 to 1.99 Å."}, "C": {"r2SCAN_energy_eV": 1.8, "is": "Al between the sites. Nearest to the guest are 4 O at 1.67 to 1.75 Å."}, "D": {"r2SCAN_energy_eV": 1.81, "is": "Al between the sites. Nearest to the guest are 4 O at 1.67 to 1.75 Å."}, "E": {"r2SCAN_energy_eV": 2.04, "is": "Al 0.9 Å from a site of Hf, with a displaced Hf atom 2.7 Å from it. Nearest to the guest are 5 O at 1.77 to 1.95 Å."}}, "hops": [{"hop": 1, "between": ["A", "D"], "largest_moves": "Al by 1.6 Å", "r2SCAN_energies_along_it_eV": [0.0, 0.27, 0.56, 1.45, 1.95, 1.81]}, {"hop": 2, "between": ["B", "D"], "largest_moves": "Al by 1.7 Å", "r2SCAN_energies_along_it_eV": [0.16, 0.45, 0.89, 1.72, 2.21, 1.94, 1.81], "is_the_highest": true}, {"hop": 3, "between": ["C", "B"], "largest_moves": "Al by 1.7 Å", "r2SCAN_energies_along_it_eV": [1.8, 2.02, 1.67, 0.93, 0.51, 0.39, 0.16]}, {"hop": 4, "between": ["C", "A"], "largest_moves": "Al by 1.7 Å", "r2SCAN_energies_along_it_eV": [1.8, 2.11, 1.66, 0.82, 0.28, 0.0]}], "a_sequence_of_hops_that_repeats": [1, 2, 3, 4], "at_the_highest_saddle": "Nearest to the guest are 4 O at 1.70 to 1.92 Å."}, "r2SCAN_as_relaxed_by_sites_in_the_supercell_eV": {"96": 2.28, "240": 2.21, "96, for the larger cell's form and saddle": 2.28}, "structures": {"about": "The cells are the host's r²SCAN ones. The atoms are those within 4.5 Å of the guest, in Å from it, as r²SCAN relaxed them. The saddle needn't lie beside the lowest form.", "space_group": "Pc (7)", "conventional_cell_ang": [[5.079, 0.0, 0.0], [0.0, 5.051, 0.0], [-0.016, 0.0, 5.266]], "supercell_ang": [[10.173, -10.103, -5.266], [-10.173, -10.103, 5.266], [-5.046, -10.103, -10.531]], "lowest_form": ["Al 0.00 0.00 0.00", "O -0.93 0.86 -1.27", "O 0.99 -1.12 1.12", "O -1.39 -1.18 0.47", "O 1.36 1.32 0.05", "O 0.84 -1.11 -1.30", "O -0.81 1.26 1.28", "Hf -0.18 -0.21 2.64", "Hf -0.24 2.69 -0.46", "Zr 2.69 -0.05 -0.71", "Hf -0.19 -2.76 -0.43", "Zr -2.86 -0.26 -0.80", "O -1.47 -1.56 -2.08", "Hf -0.15 -0.21 -3.07", "O 1.72 0.79 -2.56", "O 1.60 0.84 2.89", "O -3.45 1.46 0.12", "O 1.61 -3.53 0.14", "O 3.61 -1.30 0.64", "Zr 2.31 2.48 1.93", "O -0.93 -3.58 1.32", "Zr 2.32 -2.57 1.95", "O -1.49 -1.63 3.34", "O 1.05 3.80 0.84", "O 1.09 3.49 -1.78", "O 1.08 -1.56 3.65", "Zr -2.76 2.42 1.91", "O -1.48 3.82 0.69", "Zr -2.75 -2.60 1.89", "O -3.99 -1.22 0.83", "O -0.90 1.47 -3.90", "O -1.46 3.48 -2.00", "O 3.93 1.30 1.14", "O -1.02 0.85 4.09", "O 3.55 -1.53 -2.02", "O -3.48 0.76 -2.53", "O -3.45 0.73 2.76"], "highest_saddle": ["Al 0.00 0.00 0.00", "O 0.55 0.50 1.53", "O 0.40 1.16 -1.21", "O -0.66 -1.59 -0.15", "O -1.70 0.88 0.13", "O 1.77 -1.23 -0.49", "Hf -2.12 -0.80 1.25", "Zr 1.07 -0.52 -2.38", "Zr 0.95 2.43 0.77", "O -0.61 -1.79 2.35", "O 2.79 1.29 0.20", "Zr 0.80 -2.96 0.75", "Hf -1.68 2.13 -1.64", "O -2.43 0.44 -2.46", "Hf 3.29 -0.48 1.08", "O 2.02 -1.91 2.12", "O -3.12 -1.55 -0.47", "Zr 0.82 -0.55 3.42", "O -0.42 -1.91 -2.98", "O -0.45 3.52 -0.39", "Hf -1.77 -2.91 -1.58", "O -2.50 0.42 2.81", "O 0.07 0.50 -3.81", "O 2.84 0.46 -2.59", "O -0.45 3.13 2.30", "O 0.07 -3.84 -1.07", "O 2.77 0.43 2.89", "O 2.11 3.62 -0.52", "O 0.06 1.15 4.17", "Hf 3.39 2.20 -1.58", "O -0.45 3.11 -3.00", "O 2.21 -1.93 -3.29", "O 2.15 3.21 2.16", "O -3.20 -2.13 2.26", "O -2.98 3.31 -0.50"]}, "warnings_in_any_run_including_those_set_aside": {"cutoff_below_recommended": "The cutoff of 420 eV is below the recommended 500 eV.", "neb_end_point": "The first end point is at least 1.424 eV higher than another geometry on the same side of the energy maximum, so the barrier from this end point is underestimated.", "lost_moment": "An atom or the cell lost its initial magnetic moment."}, "run_times": ["a first look at one charge, with several r²SCAN relaxations side by side, in our DFT code (97 atoms): 344 s on 16 vCPUs (AMD EPYC).", "a stretch of the search, which is many r²SCAN relaxations and elastic bands, in our DFT code, 3 runs (97 to 241 atoms): 6,186 to 6,483 s each on 16 vCPUs (AMD EPYC).", "r²SCAN single point, in our DFT code, 2 runs (97 atoms): 29 to 40 s each on 16 vCPUs (AMD EPYC).", "r²SCAN single point, at the higher cutoff and on the finer mesh, in our DFT code, 5 runs (241 atoms): 94 to 116 s each on 16 vCPUs (AMD EPYC).", "relaxations in r²SCAN and then in HSE06, in our DFT code, 2 runs (97 atoms): 138 to 150 s each on 16 vCPUs (AMD EPYC).", "elastic bands in r²SCAN and then in HSE06, with their ends' relaxations, in our DFT code, 3 runs (97 atoms): 625 to 680 s each on 16 vCPUs (AMD EPYC).", "HSE06 single point, in our DFT code (97 atoms): 101 s on 16 vCPUs (AMD EPYC).", "r²SCAN single points that test a closed shell against spin-polarised states, in our DFT code, 3 runs (97 to 241 atoms): 82 to 224 s each on 16 vCPUs (AMD EPYC)."]}